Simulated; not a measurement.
{"formula": "NbRh2", "space_group": "Pnma", "property": "electric field gradients and quadrupole couplings", "method": {"name": "r²SCAN", "program": "dft", "known_error": "In our tests on 74 crystals, 83 quadrupole couplings of various elements lay typically 10% from the measured ones, and within 25% four times in five, though small ones can be far off."}, "notes": ["The gradients are for atoms at rest. Vzz is the tensor's principal value of largest size. A coupling is the size of eQVzz/h, for the isotope's tabulated quadrupole moment Q (Stone, IAEA, INDC(NDS)-0833, 2021). A site's number counts its element's sites in the structure's order."], "caution": "Some of these results are doubtful; see the notes after them.", "values": {"sites": {"Nb": {"Vzz_1e21_V_per_m2": -3.13, "asymmetry": 0.66, "Vzz_axis": "towards a neighbouring Rh", "isotope": "93Nb", "quadrupole_coupling_size_MHz": 24.2, "highest_NQR_line_MHz": 3.89}, "Rh1": {"Vzz_1e21_V_per_m2": -4.74, "asymmetry": 0.21}, "Rh2": {"Vzz_1e21_V_per_m2": 3.56, "asymmetry": 0.24}}}, "structure": {"cell": {"a": 5.505, "b": 3.95, "c": 8.285}, "sites": [["Nb", "4c", 0.1615, 0.25, 0.1022], ["Rh", "4c", 0.1002, 0.25, 0.7618], ["Rh", "4c", 0.1446, 0.25, 0.4238]], "relaxed_in": "r²SCAN", "starting_structure": "a guess, made by putting other elements into another crystal's structure, and relaxing or resizing it with learned potentials"}, "ground_state": {"method": "r²SCAN", "program": "dft", "energy_above_hull_meV_per_atom": 9, "magnetic_order": "none"}, "notes_on_the_results": {"notes": ["By Löwdin's projections, Nb's d orbitals hold 4.10 electrons, and dxy + dx²−y² − (dxz + dyz)/2 − dz² is −0.07, with z along the axis of Vzz. These counts move charge from anions to cations, so they compare only between sites with like neighbours, and to about 0.03 electron. A positive imbalance makes Vzz more positive, but uneven p orbitals, which aren't counted, often outweigh it.", "At Rh1 and Rh2, a coarser mesh of k-points may change the gradient by up to a quarter, or by 0.04 × 10²¹ V/m² where it is small."]}, "run_times": {"this_property": ["r²SCAN single point with electric field gradients (12 atoms, 1,080 k-points): 22 s on 16 vCPUs (Intel Xeon).", "r²SCAN single point with electric field gradients (12 atoms, 500 k-points): 34 s on 4 vCPUs (Intel Xeon).", "r²SCAN single point (12 atoms, 500 k-points): 62 s on 4 vCPUs (Intel Xeon).", "Together these used 12 vCPU-minutes."]}}